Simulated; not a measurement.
{"formula": "Li4U3NpS8", "space_group": "R-3m", "property": "electric field gradients and quadrupole couplings", "method": {"name": "r²SCAN", "program": "dft", "known_error": "In our tests on 74 crystals, none a known magnet or with a U, 83 quadrupole couplings lay typically 10% from the measured ones, but small ones can be far off, and in four salts with nearly degenerate d orbitals Fe's Mössbauer splittings were mostly 1.6 to 3 times too large."}, "notes": ["The gradients are for atoms at rest. Vzz is the tensor's principal value of largest size. A coupling is the size of eQVzz/h, for the isotope's tabulated quadrupole moment Q (Stone, IAEA, INDC(NDS)-0833, 2021). A site's number counts its element's sites in the structure's order.", "Spin–orbit coupling is left out, which can move the gradients at and beside U and Np. In our tests it moved some heavy elements' by next to nothing, and Bi's in Bi₂Se₃ by over half.", "The gradients are those of the magnetic state, whose order, uneven filling of the orbitals or slight distortion can give a site a gradient or an asymmetry that the structure's symmetry forbids. Where it makes a site's atoms differ, the largest is given. An NQR line leaves out the hyperfine field of that order, which would split it.", "The remaining notes are on the crystal's structure and ground state.", "A partly filled 5f shell has several states in r²SCAN, and a calculation can end in one that is up to 0.1 eV per atom above the lowest, with another gap and another ranking of the magnetic orders.", "The ground state's moments on uranium and neptunium are the spins alone, without the orbital moments that spin–orbit coupling brings. The real moments on uranium and neptunium, and their order, may be quite different, or they may vanish.", "r²SCAN puts the filled 5f levels of uranium and neptunium too high and the empty ones too low, which can close a gap, and then makes its magnetic order unreliable.", "r²SCAN can give a metal moments that are too large, or that the real one lacks, and can choose the wrong order."], "caution": "Some of these results are doubtful; see the notes after them.", "values": {"sites": {"Li1": {"Vzz_1e21_V_per_m2": 0.02}, "Li2": {"Vzz_1e21_V_per_m2": 0.02}, "U": {"Vzz_1e21_V_per_m2": null}, "Np": {"Vzz_1e21_V_per_m2": null}, "S1": {"Vzz_1e21_V_per_m2": -0.47, "asymmetry": 0.0, "isotope": "33S", "quadrupole_coupling_size_MHz": 0.789, "highest_NQR_line_MHz": 0.394}, "S2": {"Vzz_1e21_V_per_m2": 0.22, "asymmetry": 0.98, "isotope": "33S", "quadrupole_coupling_size_MHz": 0.373, "highest_NQR_line_MHz": 0.214}}}, "structure": {"cell": {"a": 7.924, "c": 18.786}, "sites": [["Li", "3a", 0, 0, 0], ["Li", "9e", 0.5, 0, 0], ["U", "9d", 0.5, 0, 0.5], ["Np", "3b", 0, 0, 0.5], ["S", "6c", 0, 0, 0.253], ["S", "18h", 0.166, 0.834, 0.0808]], "relaxed_in": "r²SCAN", "starting_structure": "a calculated one from the Alexandria database"}, "ground_state": {"method": "r²SCAN", "program": "dft", "energy_above_hull_meV_per_atom": 43, "magnetic_order": "ferromagnetic"}, "notes_on_the_results": {"notes": ["In 10²¹ V/m², Vzz comes out as +3.79 (asymmetry 0.24) at U and +9.32 (asymmetry 0.00) at Np. That isn't given as a value, since the f shell may be partly filled, and this calculation can't be relied on for which of its orbitals are filled.", "At S1 and S2, a coarser mesh of k-points may change the gradient by up to a quarter, or by 0.04 × 10²¹ V/m² where it is small.", "At Li1 the asymmetry comes out as 0.00, with Vzz along c, and 7Li's coupling and highest NQR line as 0.022 and 0.011 MHz. Only Vzz is given as a value, and it shows only that the gradient is near zero, since in a metal so small a one may be mostly the k-mesh's noise.", "At Li2 the asymmetry comes out as 0.18, with Vzz along c, and 7Li's coupling and highest NQR line as 0.021 and 0.011 MHz. Only Vzz is given as a value, and it shows only that the gradient is near zero, since in a metal so small a one may be mostly the k-mesh's noise.", "Where the asymmetry is near 1, Vzz's sign and axis say little.", "The remaining notes are on the crystal's structure and ground state.", "The ground state's bands, in r²SCAN, touch or overlap only slightly, and that functional can close a real gap.", "Spin–orbit coupling takes the ground state's density of states at the Fermi level from 0.16 to 0.38 per eV per atom."]}, "run_times": {"this_property": ["r²SCAN single point with electric field gradients, 2 runs (16 atoms, spin-polarised): 1.8 min (7×7×7 k-mesh) and 2.8 min (8×8×8 k-mesh) on 16 vCPUs (Intel Xeon)."]}}